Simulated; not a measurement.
{"formula": "La3Au2Ga3", "space_group": "Cmcm", "property": "Bader charges", "method": {"name": "r²SCAN, with Bader's analysis of the density", "program": "our DFT code", "known_error": "In our tests on over 100 crystals, our DFT code's and VASP's mean charges of an element differed by 0.01 e in the median, and by about 0.3 e at most, in perchlorates, where our DFT code's match a calculation with all the electrons."}, "notes": ["Sites are numbered by element in the order of the structure's list, and are given only where an element's atoms differ by 0.05 e or more.", "A Bader charge is not an oxidation state: in a salt it's usually smaller, and in an alloy it also counts how the atoms share the space.", "Our own script averages the atoms' charges, and gives any maximum of the density on a bond between two like atoms of a non-metal or metalloid to those atoms.", "Electrons between the atoms, as in an electride, count as an atom's unless the density has a maximum there.", "The values leave out spin–orbit coupling."], "structure": {"cell": {"a": 4.579, "b": 11.069, "c": 15.672}, "sites": [["La", "4c", 0, 0.1093, 0.25], ["La", "8f", 0, 0.3797, 0.1027], ["Au", "8f", 0, 0.3254, 0.6088], ["Ga", "4c", 0, 0.8212, 0.25], ["Ga", "8f", 0, 0.0971, 0.0418]], "relaxed_in": "r²SCAN", "starting_structure": "a calculated one from the Alexandria database"}, "values": {"mean_charges_e": {"La": 1.48, "Au": -1.34, "Ga": -0.59}, "charges_of_unlike_sites_e": {"La1": 1.44, "La2": 1.5, "Ga1": -0.98, "Ga2": -0.4}, "mean_basin_volumes_Å3": {"La": 23.8, "Au": 28.2, "Ga": 23.6}}, "ground_state": {"method": "r²SCAN", "program": "our DFT code", "energy_above_hull_meV_per_atom": 57, "magnetic_order": "none"}, "run_times": {"this_property": ["Our DFT code, r²SCAN single point with Bader charges (16 atoms, 288 k-points): 46 s on 16 vCPUs (Intel Xeon)."]}}